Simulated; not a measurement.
{"series": "insertion in a surface bond, as the site's atoms change (reaction: GeH₂(g) + H* → GeH₃*; crystal: Si; face: (001)-2×1; cover of the other sites: H)", "what_changes": "the site's atoms", "about": "These values are gathered from the members' own records, and the series may have further members that aren't given here. A pair of members is compared in the methods that have both. The methods disagree on it if two put it in opposite orders, each by more than any stated margin, and it's otherwise too close to tell if one is within that margin. Signs are counted likewise. A percentage is null where the mean size is within the margin. Agreement between methods doesn't show that they're right.", "quantities": [{"quantity": "the barrier from the lowest earlier minimum on the surface to the saddle, in eV", "methods_and_checks": ["Plane-wave PAW DFT on slabs in the DFT code, with no zero-point terms. A learned potential proposed the structures, r²SCAN+rVV10 converged them, and any other method is a single point on those. This sort of step hasn't been checked against measurements. Where 17 of our saddles' energies from the gas were set against experiments, mostly for small molecules on silicon and metals, r²SCAN+rVV10 was off by 0.38 eV on average (70% of their mean size), and too low in 16. On the same structures the error was 0.30 eV (55%) in rev-vdW-DF2, 0.28 eV (51%) in RPBE. RPBE has no dispersion term, so can put a state that dispersion binds, as it does a large adsorbed molecule, far too high. The methods' agreement is therefore also counted without it. A value “on a cluster” is a hybrid's on the slab, corrected to the named method on a cluster that is cut from it, and so isn't independent of that hybrid's."], "members": [{"member": "at a surface Ge atom next to Ge", "r²SCAN+rVV10": 0.11, "CCSD(T) on a cluster": 0.26, "HSE06-D3(BJ)": 0.19, "rev-vdW-DF2": 0.11, "RPBE": -0.06, "ωB97M-V": 0.31}, {"member": "at a surface Ge atom next to Si", "r²SCAN+rVV10": 0.15, "CCSD(T) on a cluster": 0.29, "HSE06-D3(BJ)": 0.24, "rev-vdW-DF2": 0.16, "RPBE": 0.0, "ωB97M-V": 0.41}, {"member": "at a surface Si atom", "r²SCAN+rVV10": 0.18, "CCSD(T) on a cluster": 0.34, "HSE06-D3(BJ)": 0.29, "rev-vdW-DF2": 0.24, "RPBE": 0.04, "ωB97M-V": 0.45}], "agreement": {"margin": 0.03, "all methods but CCSD(T) on a cluster and RPBE": {"on_each_member's_sign": {"agree": 3, "disagree": 0}, "on_each_pair's_order": {"agree": 2, "disagree": 0, "too_close_to_tell": 1}}, "all methods": {"on_each_member's_sign": {"agree": 1, "disagree": 1, "too_close_to_tell": 1}, "on_each_pair's_order": {"agree": 1, "disagree": 0, "too_close_to_tell": 2}}, "HSE06-D3(BJ) against r²SCAN+rVV10": {"on_each_member's_sign": {"agree": 3, "disagree": 0}, "on_each_pair's_order": {"agree": 2, "disagree": 0, "too_close_to_tell": 1}, "mean_difference": 0.0933, "mean_absolute_difference_as_percent_of_the_mean_size": 63.6, "mean_absolute_difference_in_changes_between_members_as_percent_of_their_mean_size": 42.9}, "rev-vdW-DF2 against r²SCAN+rVV10": {"on_each_member's_sign": {"agree": 3, "disagree": 0}, "on_each_pair's_order": {"agree": 2, "disagree": 0, "too_close_to_tell": 1}, "mean_difference": 0.0233, "mean_absolute_difference_as_percent_of_the_mean_size": 15.9, "mean_absolute_difference_in_changes_between_members_as_percent_of_their_mean_size": 85.7}, "ωB97M-V against r²SCAN+rVV10": {"on_each_member's_sign": {"agree": 3, "disagree": 0}, "on_each_pair's_order": {"agree": 2, "disagree": 0, "too_close_to_tell": 1}, "mean_difference": 0.243, "mean_absolute_difference_as_percent_of_the_mean_size": 165.9, "mean_absolute_difference_in_changes_between_members_as_percent_of_their_mean_size": 100.0}, "CCSD(T) on a cluster against r²SCAN+rVV10": {"on_each_member's_sign": {"agree": 3, "disagree": 0}, "on_each_pair's_order": {"agree": 1, "disagree": 0, "too_close_to_tell": 2}, "mean_difference": 0.15, "mean_absolute_difference_as_percent_of_the_mean_size": 102.3, "mean_absolute_difference_in_changes_between_members_as_percent_of_their_mean_size": 28.6}, "RPBE against r²SCAN+rVV10": {"on_each_member's_sign": {"agree": 1, "disagree": 1, "too_close_to_tell": 1}, "on_each_pair's_order": {"agree": 2, "disagree": 0, "too_close_to_tell": 1}, "mean_difference": -0.153, "mean_absolute_difference_as_percent_of_the_mean_size": 104.5, "mean_absolute_difference_in_changes_between_members_as_percent_of_their_mean_size": 42.9}}}, {"quantity": "the largest rise on the whole way from the reactants to the products, any desorption included, in eV", "methods_and_checks": ["Plane-wave PAW DFT on slabs in the DFT code, with no zero-point terms. A learned potential proposed the structures, r²SCAN+rVV10 converged them, and any other method is a single point on those. This sort of step hasn't been checked against measurements. Where 17 of our saddles' energies from the gas were set against experiments, mostly for small molecules on silicon and metals, r²SCAN+rVV10 was off by 0.38 eV on average (70% of their mean size), and too low in 16. On the same structures the error was 0.30 eV (55%) in rev-vdW-DF2, 0.28 eV (51%) in RPBE. RPBE has no dispersion term, so can put a state that dispersion binds, as it does a large adsorbed molecule, far too high. The methods' agreement is therefore also counted without it. A value “on a cluster” is a hybrid's on the slab, corrected to the named method on a cluster that is cut from it, and so isn't independent of that hybrid's."], "members": [{"member": "at a surface Ge atom next to Ge", "r²SCAN+rVV10": 0.11, "CCSD(T) on a cluster": 0.26, "HSE06-D3(BJ)": 0.19, "rev-vdW-DF2": 0.11, "RPBE": 0.01, "ωB97M-V": 0.31}, {"member": "at a surface Ge atom next to Si", "r²SCAN+rVV10": 0.15, "CCSD(T) on a cluster": 0.29, "HSE06-D3(BJ)": 0.24, "rev-vdW-DF2": 0.16, "RPBE": 0.0, "ωB97M-V": 0.41}, {"member": "at a surface Si atom", "r²SCAN+rVV10": 0.18, "CCSD(T) on a cluster": 0.34, "HSE06-D3(BJ)": 0.29, "rev-vdW-DF2": 0.24, "RPBE": 0.04, "ωB97M-V": 0.45}], "agreement": {"margin": 0.03, "all methods but CCSD(T) on a cluster and RPBE": {"on_each_member's_sign": {"agree": 3, "disagree": 0}, "on_each_pair's_order": {"agree": 2, "disagree": 0, "too_close_to_tell": 1}}, "all methods": {"on_each_member's_sign": {"agree": 1, "disagree": 0, "too_close_to_tell": 2}, "on_each_pair's_order": {"agree": 0, "disagree": 0, "too_close_to_tell": 3}}, "HSE06-D3(BJ) against r²SCAN+rVV10": {"on_each_member's_sign": {"agree": 3, "disagree": 0}, "on_each_pair's_order": {"agree": 2, "disagree": 0, "too_close_to_tell": 1}, "mean_difference": 0.0933, "mean_absolute_difference_as_percent_of_the_mean_size": 63.6, "mean_absolute_difference_in_changes_between_members_as_percent_of_their_mean_size": 42.9}, "rev-vdW-DF2 against r²SCAN+rVV10": {"on_each_member's_sign": {"agree": 3, "disagree": 0}, "on_each_pair's_order": {"agree": 2, "disagree": 0, "too_close_to_tell": 1}, "mean_difference": 0.0233, "mean_absolute_difference_as_percent_of_the_mean_size": 15.9, "mean_absolute_difference_in_changes_between_members_as_percent_of_their_mean_size": 85.7}, "ωB97M-V against r²SCAN+rVV10": {"on_each_member's_sign": {"agree": 3, "disagree": 0}, "on_each_pair's_order": {"agree": 2, "disagree": 0, "too_close_to_tell": 1}, "mean_difference": 0.243, "mean_absolute_difference_as_percent_of_the_mean_size": 165.9, "mean_absolute_difference_in_changes_between_members_as_percent_of_their_mean_size": 100.0}, "CCSD(T) on a cluster against r²SCAN+rVV10": {"on_each_member's_sign": {"agree": 3, "disagree": 0}, "on_each_pair's_order": {"agree": 1, "disagree": 0, "too_close_to_tell": 2}, "mean_difference": 0.15, "mean_absolute_difference_as_percent_of_the_mean_size": 102.3, "mean_absolute_difference_in_changes_between_members_as_percent_of_their_mean_size": 28.6}, "RPBE against r²SCAN+rVV10": {"on_each_member's_sign": {"agree": 1, "disagree": 0, "too_close_to_tell": 2}, "on_each_pair's_order": {"agree": 0, "disagree": 0, "too_close_to_tell": 3}, "mean_difference": -0.13, "mean_absolute_difference_as_percent_of_the_mean_size": 88.6, "mean_absolute_difference_in_changes_between_members_as_percent_of_their_mean_size": 71.4}}}, {"quantity": "the saddle's energy from the gas, in eV", "methods_and_checks": ["Plane-wave PAW DFT on slabs in the DFT code, with no zero-point terms. A learned potential proposed the structures, r²SCAN+rVV10 converged them, and any other method is a single point on those. This sort of step hasn't been checked against measurements. Where 17 of our saddles' energies from the gas were set against experiments, mostly for small molecules on silicon and metals, r²SCAN+rVV10 was off by 0.38 eV on average (70% of their mean size), and too low in 16. On the same structures the error was 0.30 eV (55%) in rev-vdW-DF2, 0.28 eV (51%) in RPBE. RPBE has no dispersion term, so can put a state that dispersion binds, as it does a large adsorbed molecule, far too high. The methods' agreement is therefore also counted without it. A value “on a cluster” is a hybrid's on the slab, corrected to the named method on a cluster that is cut from it, and so isn't independent of that hybrid's."], "members": [{"member": "at a surface Ge atom next to Ge", "r²SCAN+rVV10": -0.97, "CCSD(T) on a cluster": -0.64, "HSE06-D3(BJ)": -0.95, "rev-vdW-DF2": -0.89, "RPBE": -0.46, "ωB97M-V": -0.57}, {"member": "at a surface Ge atom next to Si", "r²SCAN+rVV10": -0.92, "CCSD(T) on a cluster": -0.6, "HSE06-D3(BJ)": -0.89, "rev-vdW-DF2": -0.83, "RPBE": -0.39, "ωB97M-V": -0.47}, {"member": "at a surface Si atom", "r²SCAN+rVV10": -0.85, "CCSD(T) on a cluster": -0.54, "HSE06-D3(BJ)": -0.82, "rev-vdW-DF2": -0.71, "RPBE": -0.29, "ωB97M-V": -0.43}], "agreement": {"margin": 0.03, "all methods but CCSD(T) on a cluster and RPBE": {"on_each_member's_sign": {"agree": 3, "disagree": 0}, "on_each_pair's_order": {"agree": 3, "disagree": 0}}, "all methods": {"on_each_member's_sign": {"agree": 3, "disagree": 0}, "on_each_pair's_order": {"agree": 3, "disagree": 0}}, "HSE06-D3(BJ) against r²SCAN+rVV10": {"on_each_member's_sign": {"agree": 3, "disagree": 0}, "on_each_pair's_order": {"agree": 3, "disagree": 0}, "mean_difference": 0.0267, "mean_absolute_difference_as_percent_of_the_mean_size": 2.9, "mean_absolute_difference_in_changes_between_members_as_percent_of_their_mean_size": 8.3}, "rev-vdW-DF2 against r²SCAN+rVV10": {"on_each_member's_sign": {"agree": 3, "disagree": 0}, "on_each_pair's_order": {"agree": 3, "disagree": 0}, "mean_difference": 0.103, "mean_absolute_difference_as_percent_of_the_mean_size": 11.3, "mean_absolute_difference_in_changes_between_members_as_percent_of_their_mean_size": 50.0}, "ωB97M-V against r²SCAN+rVV10": {"on_each_member's_sign": {"agree": 3, "disagree": 0}, "on_each_pair's_order": {"agree": 3, "disagree": 0}, "mean_difference": 0.423, "mean_absolute_difference_as_percent_of_the_mean_size": 46.4, "mean_absolute_difference_in_changes_between_members_as_percent_of_their_mean_size": 41.7}, "CCSD(T) on a cluster against r²SCAN+rVV10": {"on_each_member's_sign": {"agree": 3, "disagree": 0}, "on_each_pair's_order": {"agree": 3, "disagree": 0}, "mean_difference": 0.32, "mean_absolute_difference_as_percent_of_the_mean_size": 35.0, "mean_absolute_difference_in_changes_between_members_as_percent_of_their_mean_size": 16.7}, "RPBE against r²SCAN+rVV10": {"on_each_member's_sign": {"agree": 3, "disagree": 0}, "on_each_pair's_order": {"agree": 3, "disagree": 0}, "mean_difference": 0.533, "mean_absolute_difference_as_percent_of_the_mean_size": 58.4, "mean_absolute_difference_in_changes_between_members_as_percent_of_their_mean_size": 41.7}}}, {"quantity": "the adsorption energy, in eV", "methods_and_checks": ["Plane-wave PAW DFT on slabs in the DFT code, with no zero-point terms. A learned potential proposed the structures, r²SCAN+rVV10 converged them, and any other method is a single point on those. This sort of step hasn't been checked against measurements. Where 17 of our saddles' energies from the gas were set against experiments, mostly for small molecules on silicon and metals, r²SCAN+rVV10 was off by 0.38 eV on average (70% of their mean size), and too low in 16. On the same structures the error was 0.30 eV (55%) in rev-vdW-DF2, 0.28 eV (51%) in RPBE. RPBE has no dispersion term, so can put a state that dispersion binds, as it does a large adsorbed molecule, far too high. The methods' agreement is therefore also counted without it. A value “on a cluster” is a hybrid's on the slab, corrected to the named method on a cluster that is cut from it, and so isn't independent of that hybrid's."], "members": [{"member": "at a surface Ge atom next to Ge", "r²SCAN+rVV10": -1.08, "CCSD(T) on a cluster": -0.9, "HSE06-D3(BJ)": -1.14, "rev-vdW-DF2": -0.99, "RPBE": -0.39, "ωB97M-V": -0.88}, {"member": "at a surface Ge atom next to Si", "r²SCAN+rVV10": -1.07, "CCSD(T) on a cluster": -0.89, "HSE06-D3(BJ)": -1.13, "rev-vdW-DF2": -0.99, "RPBE": -0.39, "ωB97M-V": -0.88}, {"member": "at a surface Si atom", "r²SCAN+rVV10": -1.03, "CCSD(T) on a cluster": -0.87, "HSE06-D3(BJ)": -1.11, "rev-vdW-DF2": -0.95, "RPBE": -0.33, "ωB97M-V": -0.88}], "agreement": {"margin": 0.03, "all methods but CCSD(T) on a cluster and RPBE": {"on_each_member's_sign": {"agree": 3, "disagree": 0}, "on_each_pair's_order": {"agree": 0, "disagree": 0, "too_close_to_tell": 3}}, "all methods": {"on_each_member's_sign": {"agree": 3, "disagree": 0}, "on_each_pair's_order": {"agree": 0, "disagree": 0, "too_close_to_tell": 3}}, "HSE06-D3(BJ) against r²SCAN+rVV10": {"on_each_member's_sign": {"agree": 3, "disagree": 0}, "on_each_pair's_order": {"agree": 0, "disagree": 0, "too_close_to_tell": 3}, "mean_difference": -0.0667, "mean_absolute_difference_as_percent_of_the_mean_size": 6.3, "mean_absolute_difference_in_changes_between_members_as_percent_of_their_mean_size": 40.0}, "rev-vdW-DF2 against r²SCAN+rVV10": {"on_each_member's_sign": {"agree": 3, "disagree": 0}, "on_each_pair's_order": {"agree": 2, "disagree": 0, "too_close_to_tell": 1}, "mean_difference": 0.0833, "mean_absolute_difference_as_percent_of_the_mean_size": 7.9, "mean_absolute_difference_in_changes_between_members_as_percent_of_their_mean_size": 20.0}, "ωB97M-V against r²SCAN+rVV10": {"on_each_member's_sign": {"agree": 3, "disagree": 0}, "on_each_pair's_order": {"agree": 0, "disagree": 0, "too_close_to_tell": 3}, "mean_difference": 0.18, "mean_absolute_difference_as_percent_of_the_mean_size": 17.0, "mean_absolute_difference_in_changes_between_members_as_percent_of_their_mean_size": 100.0}, "CCSD(T) on a cluster against r²SCAN+rVV10": {"on_each_member's_sign": {"agree": 3, "disagree": 0}, "on_each_pair's_order": {"agree": 0, "disagree": 0, "too_close_to_tell": 3}, "mean_difference": 0.173, "mean_absolute_difference_as_percent_of_the_mean_size": 16.4, "mean_absolute_difference_in_changes_between_members_as_percent_of_their_mean_size": 40.0}, "RPBE against r²SCAN+rVV10": {"on_each_member's_sign": {"agree": 3, "disagree": 0}, "on_each_pair's_order": {"agree": 2, "disagree": 0, "too_close_to_tell": 1}, "mean_difference": 0.69, "mean_absolute_difference_as_percent_of_the_mean_size": 65.1, "mean_absolute_difference_in_changes_between_members_as_percent_of_their_mean_size": 40.0}}}, {"quantity": "the reaction energy, in eV", "methods_and_checks": ["Plane-wave PAW DFT on slabs in the DFT code, with no zero-point terms. A learned potential proposed the structures, r²SCAN+rVV10 converged them, and any other method is a single point on those. This sort of step hasn't been checked against measurements. Where 17 of our saddles' energies from the gas were set against experiments, mostly for small molecules on silicon and metals, r²SCAN+rVV10 was off by 0.38 eV on average (70% of their mean size), and too low in 16. On the same structures the error was 0.30 eV (55%) in rev-vdW-DF2, 0.28 eV (51%) in RPBE. RPBE has no dispersion term, so can put a state that dispersion binds, as it does a large adsorbed molecule, far too high. The methods' agreement is therefore also counted without it. A value “on a cluster” is a hybrid's on the slab, corrected to the named method on a cluster that is cut from it, and so isn't independent of that hybrid's."], "members": [{"member": "at a surface Ge atom next to Ge", "r²SCAN+rVV10": -2.39, "CCSD(T) on a cluster": -2.23, "HSE06-D3(BJ)": -2.43, "rev-vdW-DF2": -2.12, "RPBE": -1.79, "ωB97M-V": -2.14}, {"member": "at a surface Ge atom next to Si", "r²SCAN+rVV10": -2.39, "CCSD(T) on a cluster": -2.23, "HSE06-D3(BJ)": -2.42, "rev-vdW-DF2": -2.12, "RPBE": -1.78, "ωB97M-V": -2.14}, {"member": "at a surface Si atom", "r²SCAN+rVV10": -2.28, "CCSD(T) on a cluster": -2.1, "HSE06-D3(BJ)": -2.32, "rev-vdW-DF2": -2.0, "RPBE": -1.66, "ωB97M-V": -2.01}], "agreement": {"margin": 0.03, "all methods but CCSD(T) on a cluster and RPBE": {"on_each_member's_sign": {"agree": 3, "disagree": 0}, "on_each_pair's_order": {"agree": 2, "disagree": 0, "too_close_to_tell": 1}}, "all methods": {"on_each_member's_sign": {"agree": 3, "disagree": 0}, "on_each_pair's_order": {"agree": 2, "disagree": 0, "too_close_to_tell": 1}}, "HSE06-D3(BJ) against r²SCAN+rVV10": {"on_each_member's_sign": {"agree": 3, "disagree": 0}, "on_each_pair's_order": {"agree": 2, "disagree": 0, "too_close_to_tell": 1}, "mean_difference": -0.0367, "mean_absolute_difference_as_percent_of_the_mean_size": 1.6, "mean_absolute_difference_in_changes_between_members_as_percent_of_their_mean_size": 9.1}, "rev-vdW-DF2 against r²SCAN+rVV10": {"on_each_member's_sign": {"agree": 3, "disagree": 0}, "on_each_pair's_order": {"agree": 2, "disagree": 0, "too_close_to_tell": 1}, "mean_difference": 0.273, "mean_absolute_difference_as_percent_of_the_mean_size": 11.6, "mean_absolute_difference_in_changes_between_members_as_percent_of_their_mean_size": 9.1}, "ωB97M-V against r²SCAN+rVV10": {"on_each_member's_sign": {"agree": 3, "disagree": 0}, "on_each_pair's_order": {"agree": 2, "disagree": 0, "too_close_to_tell": 1}, "mean_difference": 0.257, "mean_absolute_difference_as_percent_of_the_mean_size": 10.9, "mean_absolute_difference_in_changes_between_members_as_percent_of_their_mean_size": 18.2}, "CCSD(T) on a cluster against r²SCAN+rVV10": {"on_each_member's_sign": {"agree": 3, "disagree": 0}, "on_each_pair's_order": {"agree": 2, "disagree": 0, "too_close_to_tell": 1}, "mean_difference": 0.167, "mean_absolute_difference_as_percent_of_the_mean_size": 7.1, "mean_absolute_difference_in_changes_between_members_as_percent_of_their_mean_size": 18.2}, "RPBE against r²SCAN+rVV10": {"on_each_member's_sign": {"agree": 3, "disagree": 0}, "on_each_pair's_order": {"agree": 2, "disagree": 0, "too_close_to_tell": 1}, "mean_difference": 0.61, "mean_absolute_difference_as_percent_of_the_mean_size": 25.9, "mean_absolute_difference_in_changes_between_members_as_percent_of_their_mean_size": 18.2}}}]}